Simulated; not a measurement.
{"formula": "V3Ir2Ga3", "space_group": "P-62m", "property": "plasma frequency and Fermi velocity", "method": {"name": "r²SCAN", "program": "The DFT code and BoltzTraP2 26.3.1", "known_error": "In our tests on 28 metals, its plasma frequencies missed the measured ones by 13% in the median and were mostly too high, most of all in the magnets Fe and FeSn, at 1.7 and 2.6 times the measured."}, "notes": ["BoltzTraP2 interpolated the bands from 98 irreducible k-points. The sums over the Fermi surface are at 300 K, without spin–orbit coupling. The plasma frequency is Drude's, unscreened. All electrons are taken to have one mean free path λ, which isn't calculated. Correlations that make electrons heavier are left out.", "These are the figures of the magnetic order that is given, and can change much with that order.", "The remaining notes are on the crystal's structure and ground state.", "r²SCAN can give a metal moments that are too large, or that the real one lacks, and can choose the wrong order."], "structure": {"cell": {"a": 7.011, "c": 2.745}, "sites": [["V", "3f", 0.3788, 0, 0], ["Ir", "2d", "1/3", "2/3", 0.5], ["Ga", "3g", 0.758, 0, 0.5]], "relaxed_in": "r²SCAN", "starting_structure": "a calculated one from the Alexandria database"}, "values": {"plasma_frequency_eV": 1.94, "rms_fermi_velocity_1e5_m_per_s": 1.86, "resistivity_times_mean_free_path_1e-16_ohm_m2": 26.3, "lowest_plasma_frequency_eV": 1.36, "highest_plasma_frequency_eV": 2.76, "resistivity_times_mean_free_path_along_best_axis_1e-16_ohm_m2": 12.7, "resistivity_times_mean_free_path_along_worst_axis_1e-16_ohm_m2": 56.8}, "ground_state": {"method": "r²SCAN", "program": "dft", "energy_above_hull_meV_per_atom": 89, "magnetic_order": "antiferromagnetic"}, "notes_on_the_results": {"notes": ["The plasma frequency is 1.36 eV in the ab plane and 2.76 along c, with a root mean square of 1.94. On their own k-mesh, these sums have 0.61 states per eV and atom at the Fermi level.", "The resistivity times λ is 56.8 × 10⁻¹⁶ Ω m² in the ab plane and 12.7 along c, with a harmonic mean of 26.3."]}, "run_times": {"this_property": ["r²SCAN single point with band energies, 3 runs (16 atoms, 441 k-points, spin-polarised): from 29 s (bands at 40 k-points) to 62 s (bands at 320 k-points) on 16 vCPUs (AMD EPYC), summing to 2.1 min.", "BoltzTraP2, band interpolation and Boltzmann transport, 2 runs (16 atoms, 18 bands): 5 s (40 irreducible k-points) and 5 s (98 irreducible k-points) on 4 vCPUs (AMD EPYC).", "Together these used 35 vCPU-minutes."]}}